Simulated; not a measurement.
{"formula": "LaScAs2", "space_group": "R-3m", "property": "electric field gradients and quadrupole couplings", "method": {"name": "r²SCAN", "program": "dft", "known_error": "In our tests on 74 crystals, 83 quadrupole couplings of various elements lay typically 10% from the measured ones, and within 25% four times in five, though small ones can be far off."}, "notes": ["The gradients are for atoms at rest. Vzz is the tensor's principal value of largest size. A coupling is the size of eQVzz/h, for the isotope's tabulated quadrupole moment Q (Stone, IAEA, INDC(NDS)-0833, 2021)."], "caution": "Some of these results are doubtful; see the notes after them.", "values": {"sites": {"La": {"Vzz_1e21_V_per_m2": 0.22, "asymmetry": 0.0, "isotope": "139La", "quadrupole_coupling_size_MHz": 1.11, "highest_NQR_line_MHz": 0.239}, "Sc": {"Vzz_1e21_V_per_m2": 0.02}, "As": {"Vzz_1e21_V_per_m2": 0.27, "asymmetry": 0.0, "Vzz_axis": "along c", "isotope": "75As", "quadrupole_coupling_size_MHz": 2.01, "highest_NQR_line_MHz": 1.01}}}, "structure": {"cell": {"a": 4.142, "c": 20.149}, "sites": [["La", "3a", 0, 0, 0], ["Sc", "3b", 0, 0, 0.5], ["As", "6c", 0, 0, 0.2405]], "relaxed_in": "r²SCAN", "starting_structure": "a calculated one from the Alexandria database"}, "ground_state": {"method": "r²SCAN", "program": "dft", "energy_above_hull_meV_per_atom": 56, "magnetic_order": "none"}, "notes_on_the_results": {"notes": ["By Löwdin's projections, As's p orbital along the axis of Vzz holds 1.34 electrons, and the two across it 1.36 each on average. These counts move charge from anions to cations, so they compare only between sites with like neighbours, and to about 0.03 electron. In our tests an imbalance of under 0.2 electron followed the gradient poorly.", "At La and Sc, a coarser mesh of k-points may change the gradient by up to a quarter, or by 0.04 × 10²¹ V/m² where it is small.", "At Sc the asymmetry comes out as 0.00, and 45Sc's coupling and highest NQR line as 0.106 and 0.023 MHz. Only Vzz is given as a value, and it shows only that the gradient is near zero, since in a metal so small a one may be mostly the k-mesh's noise."]}, "run_times": {"this_property": ["r²SCAN single point with electric field gradients (4 atoms, 10,976 k-points): 20 s on 16 vCPUs (AMD EPYC).", "r²SCAN single point with electric field gradients (4 atoms, 4,000 k-points): 34 s on 4 vCPUs (AMD EPYC).", "r²SCAN single point (4 atoms, 2,048 k-points): 25 s on 4 vCPUs (AMD EPYC).", "Together these used 9.3 vCPU-minutes."]}}